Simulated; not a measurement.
{"formula": "Ni2HfGa", "space_group": "Fm-3m", "property": "surface energy and work function", "of": {"face": "(1 1 1)", "terminations": ["Ni, with Ga at 0.87 Å beneath it as cut", "Hf, with Ni at 0.87 Å beneath it as cut"]}, "method": {"name": "r²SCAN on a slab", "program": "dft", "known_error": "In our r²SCAN tests, work functions were 0.2 eV too low on average and up to 0.7 (37 faces of 16 crystals), and five elements' mean surface energies within 21% of measurement; compounds' are untested."}, "notes": ["The slab has no spin, so any moment that Ni would take up at the face is left out.", "The surface stress is rough: in our test on one face of a metal, it went from 0.8 to 1.9 N/m with the mesh and the thickness.", "The cut breaks 25.5 Ni–Hf (2.61 Å), 19.1 Hf–Ga (3.01 Å), 19.1 Ni–Ni (3.01 Å) and 12.7 Ni–Ga (2.61 Å) bonds per nm², for the two new faces together.", "The slab's two sides differ, so its energy and stress are their means, and any pair of numbers is in the order of the terminations.", "The slab is bare and stoichiometric. A learned potential (PET-OMat) chose its cut and starting positions, from which r²SCAN relaxed it, with its middle held. A reconstruction may have been missed, and no other thickness was tried.", "The values leave out spin–orbit coupling.", "The remaining notes are on the crystal's structure and ground state.", "A real form can lie above another if it is made at high pressure or temperature. DFT can also misrank two forms, as r²SCAN puts rutile above anatase, and hcp Co above bcc."], "values": {"mean_surface_energy_J_per_m2": 2.14, "work_function_eV": [4.19, 2.92], "mean_tensile_surface_stress_averaged_over_directions_N_per_m": 4.6, "outer_atoms_move_out_from_slab_middle_A": [{"Ni": -0.26}, {"Hf": -0.02}]}, "structure": {"cell": {"a": 6.024}, "sites": [["Ni", "8c", 0.25, 0.25, 0.25], ["Hf", "4a", 0, 0, 0], ["Ga", "4b", 0.5, 0.5, 0.5]], "relaxed_in": "r²SCAN", "starting_structure": "a measured one from the Crystallography Open Database", "slab": {"atoms": 16, "thickness_A": 13.9, "surface_cell": {"a": 4.26, "b": 4.26, "gamma": 120.0}}}, "ground_state": {"method": "r²SCAN", "program": "dft", "energy_above_hull_meV_per_atom": 56, "magnetic_order": "none"}, "notes_on_the_results": {"notes": ["Another cut of this face gives 2.09 J/m².", "The remaining notes are on the crystal's structure and ground state.", "The crystal lies 56 meV per atom above another structure of this formula, one from Alexandria in space group P6_3/mmc."]}, "run_times": {"this_property": ["The learned potential PET-OMat, first guess at the structure, which DFT may not use (4 atoms): 13 s on 4 vCPUs (AMD EPYC).", "The learned potential PET-OMat, screening and relaxations of candidate slabs, 3 runs (at most 112 atoms): from 37 s (1 face) to 2.5 min (8 faces) on 16 vCPUs (AMD EPYC), summing to 4.1 min.", "r²SCAN relaxation in a fixed cell, 5 runs (cell with vacuum): from 23 s (16 atoms, 81 k-points, 5 steps) to 71 s (40 atoms, 45 k-points, 5 steps) on 16 vCPUs (AMD EPYC), summing to 3.6 min.", "r²SCAN single point, 6 runs: from 29 s (20 atoms, 169 k-points, cell with vacuum) to 2.2 min (40 atoms, 91 k-points, cell with vacuum) on 16 vCPUs (AMD EPYC), summing to 6.6 min.", "r²SCAN single point, 4 runs: from 37 s (4 atoms, 3,211 k-points) to 76 s (4 atoms, 3,627 k-points) on 4 vCPUs (AMD EPYC), summing to 3.8 min.", "Together these used 4.1 vCPU-hours.", "These runs were for 5 cuts of its faces together."]}}